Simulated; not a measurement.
{"formula": "K3Cu3Nb2S8", "space_group": "C2/c", "property": "relaxed structure and formation energy", "method": {"name": "r²SCAN+rVV10", "program": "dft"}, "notes": ["A learned potential took the relaxation's first steps, and DFT finished it. No distortion of lower symmetry was looked for, except any that an order of spins or orbitals brings, so the crystal may be unstable against one.", "The hull is built from a list of measured and predicted phases of these elements, in the same method. Most of those were relaxed by a learned potential and then loosely by DFT, which in a few left the potential's cell as it was.", "In our tests the cohesive energies of 22 transition metals missed by 0.4 eV per atom on average, and a compound carries its elements' errors in proportion.", "A label such as K1 counts that element's sites, in the structure's order.", "The formation energy is relative to bcc K, fcc Cu, bcc Nb and orthorhombic S₈.", "Our list of phases has no other structure of this formula, so none was compared.", "r²SCAN+rVV10 puts Cu's and Ag's filled d levels too high, so such a compound's gap is typically 0.6 to 1.1 eV too narrow, and can close."], "structure": {"cell": {"a": 23.25, "b": 5.508, "c": 14.229, "beta": 121.36}, "sites": [["K", "4a", 0, 0, 0], ["K", "8f", 0.1879, 0.4734, 0.0913], ["Cu", "4e", 0, 0.73, 0.25], ["Cu", "8f", 0.1232, 0.226, 0.2817], ["Nb", "8f", 0.1276, 0.2743, 0.7818], ["S", "8f", 0.0376, 0.4872, 0.1593], ["S", "8f", 0.0915, 0.0366, 0.8751], ["S", "8f", 0.1581, 0.0195, 0.6878], ["S", "8f", 0.2134, 0.4737, 0.3944]], "relaxed_in": "r²SCAN+rVV10", "before_relaxation": {"source": "a calculated one from the Materials Project", "space_group": "C2/c", "cell": {"a": 23.855, "b": 5.574, "c": 14.524, "beta": 120.33}, "sites": [["K", "4a", 0, 0, 0], ["K", "8f", 0.1928, 0.4601, 0.0947], ["Cu", "4e", 0, 0.7213, 0.25], ["Cu", "8f", 0.122, 0.2175, 0.2801], ["Nb", "8f", 0.1253, 0.2828, 0.7793], ["S", "8f", 0.0385, 0.4793, 0.1615], ["S", "8f", 0.0895, 0.046, 0.8711], ["S", "8f", 0.156, 0.0297, 0.6866], ["S", "8f", 0.2086, 0.4675, 0.3899]]}}, "values": {"formation_energy_eV_per_atom": -1.104, "energy_above_hull_meV_per_atom": 0, "cohesive_energy_eV_per_atom": 4.44, "band_gap_eV": 2.06, "gap_is_direct": false, "least_direct_gap_eV": 2.21, "density_g_per_cm3": 3.2, "volume_Å3_per_atom": 24.31, "magnetic_order": "none", "dimensions_of_bonding": 3, "is_polar": false, "nearest_neighbours_Å": {"Nb–S": 2.27, "Cu–S": 2.31, "K–S": 3.16}, "neighbours": {"K1": "8 S at 3.23 to 3.44 Å [KS₈ cube]", "K2": "7 S at 3.16 to 3.62 Å [3 more S at 4.04 to 4.11 Å]", "Cu1 and Cu2": "4 S at 2.31 to 2.34 Å and 2 Nb at 2.75 to 2.76 Å [CuS₄ tetrahedron, angles 105 to 114°]", "Nb": "4 S (1 at 2.27, 1 at 2.29 and 2 at 2.31 Å) and 3 Cu (1 at 2.75 and 2 at 2.76 Å) [NbS₄ tetrahedron]", "S1 and S2": "1 Nb at 2.31 Å, 2 Cu at 2.32 to 2.34 Å and 2 K at 3.32 to 3.62 Å", "S3": "1 Nb at 2.29 Å, 1 Cu at 2.32 Å (Nb–S–Cu 73°) and 4 K at 3.23 to 3.34 Å", "S4": "1 Nb at 2.27 Å, 1 Cu at 2.31 Å (Nb–S–Cu 74°) and 3 K (1 at 3.16 and 2 at 3.52 Å)"}, "shortest_distances_of_other_pairs_Å": {"K–Cu": 3.72, "Cu–Cu": 3.81, "K–Nb": 3.84}, "lowest_mixture_of_other_formulas": [{"formula": "KCu2NbS4", "space_group": "Ama2", "share_of_atoms": 0.5, "formation_energy_eV_per_atom": -0.976, "structure_is_from": "the Materials Project"}, {"formula": "K2CuNbS4", "space_group": "Fddd", "share_of_atoms": 0.5, "formation_energy_eV_per_atom": -1.226, "structure_is_from": "the Materials Project"}], "energy_above_that_mixture_meV_per_atom": -3}, "notes_on_the_results": {"notes": ["Through its 4 S, Cu1 shares edges with 2 Nb, and corners with 4 Cu (Cu–S–Cu 110 to 111°). Through its 4 S, Cu2 shares edges with 2 Nb, and corners with 2 Cu (Cu–S–Cu 110 to 111°). Through its 4 S, Nb shares edges with 3 Cu. That count leaves out K.", "The relaxed crystal is itself among the listed phases, one from the Materials Project, and the Materials Project or the COD lists a sample in its space group.", "No moments survive from a start with parallel spins.", "The band gap is indirect, from the zone-boundary point k = (0.5, 0.5, 0) to the zone-boundary point k = (1, 0, 0). The least direct gap lies at a point near k = (0.11, 0.48, 0.07). Here k is in the reciprocal axes of the conventional cell."], "on_the_method": {"known_error": "On compounds with a large volume per atom in our tests, it missed measured formation enthalpies by 0.06 eV per atom and volumes by 1.7% on average. Its competing phases and elements may have used any of our builds. Put on one zero, their energies agreed within 0.13 meV per atom in nine of ten, but about one magnetic run in fifty ended in another state."}}, "run_times": {"relaxation_and_ground_state": ["The learned potential PET-MAD, first guess at the structure, which DFT may not use (32 atoms): 10 s on 4 vCPUs (Intel Xeon).", "r²SCAN+rVV10 single point, 2 runs (32 atoms): 10 s (16 k-points, spin-polarised) and 21 s (60 k-points) on 16 vCPUs (AMD EPYC).", "r²SCAN+rVV10 relaxation (32 atoms, 16 k-points, 7 steps): 24 s on 16 vCPUs (AMD EPYC).", "r²SCAN+rVV10 single point with band energies, 3 runs (32 atoms, 16 k-points): from 21 s (bands at 33 k-points) to 40 s (bands at 60 k-points) on 16 vCPUs (AMD EPYC), summing to 91 s.", "Together these used 40 vCPU-minutes."]}}